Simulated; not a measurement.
{"series": "recombinative desorption, as the site changes (reaction: Cl* + H* → HCl(g); crystal: Ge; face: (001)-2×1; cover of the other sites: H; top layers: with its top layer of Si)", "what_changes": "the site", "about": "These values are gathered from the members' own records, and the series may have further members that aren't given here. A pair of members is compared in the methods that have both. The methods disagree on it if two put it in opposite orders, each by more than any stated margin, and it's otherwise too close to tell if one is within that margin. Signs are counted likewise. A percentage is null where the mean size is within the margin. Agreement between methods doesn't show that they're right.", "quantities": [{"quantity": "the barrier from the lowest earlier minimum on the surface to the saddle, in eV", "methods_and_checks": [{"for": ["at neighbouring atoms of two dimers in one row (Si–Cl and Si–H)", "at the two atoms of one dimer (Si–Cl and Si–H)", "with both atoms from the first of two neighbouring top atoms that aren't dimerised (SiH–Cl and SiH–H)"], "about": "Plane-wave PAW DFT on slabs in the DFT code, with no zero-point terms. A learned potential proposed the structures, r²SCAN+rVV10 converged them, and any other method is a single point on those. This sort of step missed our check against measurements. Against 6 measured barriers to the desorption of H₂ from Si, Ge and diamond, and of HCl and HBr from Ge, with zero-point terms added and the lowest of our mechanisms for each, r²SCAN+rVV10 was off by 0.33 eV on average (15% of their mean size), and too high in 4. On the same structures the error was 0.34 eV (15%) in HSE06-D3(BJ), 0.43 eV (19%) in rev-vdW-DF2, 0.49 eV (21%) in RPBE. Of 8 differences over 0.3 eV between those cases, r²SCAN+rVV10 had the right sign in 8, and was off by 0.63 eV (39%) on average. Most of the references rest on desorption peaks with an assumed prefactor, and are uncertain by about 15%. The largest misses, on diamond, are each for one mechanism. RPBE has no dispersion term, so can put a state that dispersion binds, as it does a large adsorbed molecule, far too high. The methods' agreement is therefore also counted without it. A value “on a cluster” is a hybrid's on the slab, corrected to the named method on a cluster that is cut from it, and so isn't independent of that hybrid's."}, {"for": ["with one atom from each of two neighbouring top atoms that aren't dimerised (SiH–Cl and SiH–H)"], "about": "Plane-wave PAW DFT on slabs in the DFT code, with no zero-point terms. A learned potential proposed the structures, r²SCAN+rVV10 converged them, and any other method is a single point on those. This sort of step missed our check against measurements. Against 6 measured barriers to the desorption of H₂ from Si, Ge and diamond, and of HCl and HBr from Ge, with zero-point terms added and the lowest of our mechanisms for each, r²SCAN+rVV10 was off by 0.33 eV on average (15% of their mean size), and too high in 4. On the same structures the error was 0.34 eV (15%) in HSE06-D3(BJ), 0.43 eV (19%) in rev-vdW-DF2, 0.49 eV (21%) in RPBE. Of 8 differences over 0.3 eV between those cases, r²SCAN+rVV10 had the right sign in 8, and was off by 0.63 eV (39%) on average. Most of the references rest on desorption peaks with an assumed prefactor, and are uncertain by about 15%. The largest misses, on diamond, are each for one mechanism. RPBE has no dispersion term, so can put a state that dispersion binds, as it does a large adsorbed molecule, far too high. The methods' agreement is therefore also counted without it."}], "members": [{"member": "at neighbouring atoms of two dimers in one row (Si–Cl and Si–H)", "note": "Its own record lists a doubt. Its saddle is very loose, or another motion's.", "r²SCAN+rVV10": 2.97, "HSE06-D3(BJ)": 2.88, "rev-vdW-DF2": 2.63, "RPBE": 2.61, "ωB97M-V on a cluster": 3.18}, {"member": "at the two atoms of one dimer (Si–Cl and Si–H)", "note": "The path rises with no saddle."}, {"member": "with both atoms from the first of two neighbouring top atoms that aren't dimerised (SiH–Cl and SiH–H)", "r²SCAN+rVV10": 2.74, "CCSD(T) on a cluster": 2.88, "HSE06-D3(BJ)": 2.74, "rev-vdW-DF2": 2.45, "RPBE": 2.37, "ωB97M-V on a cluster": 2.9}, {"member": "with one atom from each of two neighbouring top atoms that aren't dimerised (SiH–Cl and SiH–H)", "r²SCAN+rVV10": 2.12, "HSE06-D3(BJ)": 2.2, "rev-vdW-DF2": 1.94, "RPBE": 2.02, "ωB97M-V": 2.42}], "agreement": {"margin": 0.03, "all methods but RPBE and ωB97M-V on a cluster and CCSD(T) on a cluster": {"on_each_member's_sign": {"agree": 3, "disagree": 0}, "on_each_pair's_order": {"agree": 3, "disagree": 0}}, "all methods": {"on_each_member's_sign": {"agree": 3, "disagree": 0}, "on_each_pair's_order": {"agree": 3, "disagree": 0}}, "HSE06-D3(BJ) against r²SCAN+rVV10": {"on_each_member's_sign": {"agree": 3, "disagree": 0}, "on_each_pair's_order": {"agree": 3, "disagree": 0}, "mean_difference": -0.00333, "mean_absolute_difference_as_percent_of_the_mean_size": 2.2, "mean_absolute_difference_in_changes_between_members_as_percent_of_their_mean_size": 20.0}, "rev-vdW-DF2 against r²SCAN+rVV10": {"on_each_member's_sign": {"agree": 3, "disagree": 0}, "on_each_pair's_order": {"agree": 3, "disagree": 0}, "mean_difference": -0.27, "mean_absolute_difference_as_percent_of_the_mean_size": 10.3, "mean_absolute_difference_in_changes_between_members_as_percent_of_their_mean_size": 18.8}, "RPBE against r²SCAN+rVV10": {"on_each_member's_sign": {"agree": 3, "disagree": 0}, "on_each_pair's_order": {"agree": 3, "disagree": 0}, "mean_difference": -0.277, "mean_absolute_difference_as_percent_of_the_mean_size": 10.6, "mean_absolute_difference_in_changes_between_members_as_percent_of_their_mean_size": 31.8}, "ωB97M-V on a cluster against r²SCAN+rVV10": {"on_each_member's_sign": {"agree": 2, "disagree": 0}, "on_each_pair's_order": {"agree": 1, "disagree": 0}, "mean_difference": 0.185, "mean_absolute_difference_as_percent_of_the_mean_size": 6.5, "mean_absolute_difference_in_changes_between_members_as_percent_of_their_mean_size": 21.7}}}, {"quantity": "the largest rise on the whole way from the reactants to the products, any desorption included, in eV", "methods_and_checks": [{"for": ["at neighbouring atoms of two dimers in one row (Si–Cl and Si–H)", "at the two atoms of one dimer (Si–Cl and Si–H)", "with both atoms from the first of two neighbouring top atoms that aren't dimerised (SiH–Cl and SiH–H)"], "about": "Plane-wave PAW DFT on slabs in the DFT code, with no zero-point terms. A learned potential proposed the structures, r²SCAN+rVV10 converged them, and any other method is a single point on those. This sort of step missed our check against measurements. Against 6 measured barriers to the desorption of H₂ from Si, Ge and diamond, and of HCl and HBr from Ge, with zero-point terms added and the lowest of our mechanisms for each, r²SCAN+rVV10 was off by 0.33 eV on average (15% of their mean size), and too high in 4. On the same structures the error was 0.34 eV (15%) in HSE06-D3(BJ), 0.43 eV (19%) in rev-vdW-DF2, 0.49 eV (21%) in RPBE. Of 8 differences over 0.3 eV between those cases, r²SCAN+rVV10 had the right sign in 8, and was off by 0.63 eV (39%) on average. Most of the references rest on desorption peaks with an assumed prefactor, and are uncertain by about 15%. The largest misses, on diamond, are each for one mechanism. RPBE has no dispersion term, so can put a state that dispersion binds, as it does a large adsorbed molecule, far too high. The methods' agreement is therefore also counted without it. A value “on a cluster” is a hybrid's on the slab, corrected to the named method on a cluster that is cut from it, and so isn't independent of that hybrid's."}, {"for": ["with one atom from each of two neighbouring top atoms that aren't dimerised (SiH–Cl and SiH–H)"], "about": "Plane-wave PAW DFT on slabs in the DFT code, with no zero-point terms. A learned potential proposed the structures, r²SCAN+rVV10 converged them, and any other method is a single point on those. This sort of step missed our check against measurements. Against 6 measured barriers to the desorption of H₂ from Si, Ge and diamond, and of HCl and HBr from Ge, with zero-point terms added and the lowest of our mechanisms for each, r²SCAN+rVV10 was off by 0.33 eV on average (15% of their mean size), and too high in 4. On the same structures the error was 0.34 eV (15%) in HSE06-D3(BJ), 0.43 eV (19%) in rev-vdW-DF2, 0.49 eV (21%) in RPBE. Of 8 differences over 0.3 eV between those cases, r²SCAN+rVV10 had the right sign in 8, and was off by 0.63 eV (39%) on average. Most of the references rest on desorption peaks with an assumed prefactor, and are uncertain by about 15%. The largest misses, on diamond, are each for one mechanism. RPBE has no dispersion term, so can put a state that dispersion binds, as it does a large adsorbed molecule, far too high. The methods' agreement is therefore also counted without it."}], "members": [{"member": "at neighbouring atoms of two dimers in one row (Si–Cl and Si–H)", "note": "Its own record lists a doubt.", "r²SCAN+rVV10": 3.14, "HSE06-D3(BJ)": 3.14, "rev-vdW-DF2": 3.04, "RPBE": 2.72}, {"member": "at the two atoms of one dimer (Si–Cl and Si–H)", "note": "No saddle was found.", "r²SCAN+rVV10": 3.01, "HSE06-D3(BJ)": 2.95, "rev-vdW-DF2": 2.7, "RPBE": 2.43, "ωB97M-V on a cluster": 3.1}, {"member": "with both atoms from the first of two neighbouring top atoms that aren't dimerised (SiH–Cl and SiH–H)", "r²SCAN+rVV10": 2.74, "CCSD(T) on a cluster": 2.88, "HSE06-D3(BJ)": 2.74, "rev-vdW-DF2": 2.45, "RPBE": 2.37, "ωB97M-V on a cluster": 2.9}, {"member": "with one atom from each of two neighbouring top atoms that aren't dimerised (SiH–Cl and SiH–H)", "r²SCAN+rVV10": 2.12, "HSE06-D3(BJ)": 2.2, "rev-vdW-DF2": 1.94, "RPBE": 2.02, "ωB97M-V": 2.42}], "agreement": {"margin": 0.03, "all methods but RPBE and ωB97M-V on a cluster and CCSD(T) on a cluster": {"on_each_member's_sign": {"agree": 4, "disagree": 0}, "on_each_pair's_order": {"agree": 6, "disagree": 0}}, "all methods": {"on_each_member's_sign": {"agree": 4, "disagree": 0}, "on_each_pair's_order": {"agree": 6, "disagree": 0}}, "HSE06-D3(BJ) against r²SCAN+rVV10": {"on_each_member's_sign": {"agree": 4, "disagree": 0}, "on_each_pair's_order": {"agree": 6, "disagree": 0}, "mean_difference": 0.005, "mean_absolute_difference_as_percent_of_the_mean_size": 1.3, "mean_absolute_difference_in_changes_between_members_as_percent_of_their_mean_size": 12.6}, "rev-vdW-DF2 against r²SCAN+rVV10": {"on_each_member's_sign": {"agree": 4, "disagree": 0}, "on_each_pair's_order": {"agree": 6, "disagree": 0}, "mean_difference": -0.22, "mean_absolute_difference_as_percent_of_the_mean_size": 8.0, "mean_absolute_difference_in_changes_between_members_as_percent_of_their_mean_size": 22.2}, "RPBE against r²SCAN+rVV10": {"on_each_member's_sign": {"agree": 4, "disagree": 0}, "on_each_pair's_order": {"agree": 6, "disagree": 0}, "mean_difference": -0.367, "mean_absolute_difference_as_percent_of_the_mean_size": 13.4, "mean_absolute_difference_in_changes_between_members_as_percent_of_their_mean_size": 44.7}, "ωB97M-V on a cluster against r²SCAN+rVV10": {"on_each_member's_sign": {"agree": 2, "disagree": 0}, "on_each_pair's_order": {"agree": 1, "disagree": 0}, "mean_difference": 0.125, "mean_absolute_difference_as_percent_of_the_mean_size": 4.3, "mean_absolute_difference_in_changes_between_members_as_percent_of_their_mean_size": 25.9}}}, {"quantity": "the reaction energy, in eV", "methods_and_checks": [{"for": ["at neighbouring atoms of two dimers in one row (Si–Cl and Si–H)", "at the two atoms of one dimer (Si–Cl and Si–H)", "with both atoms from the first of two neighbouring top atoms that aren't dimerised (SiH–Cl and SiH–H)"], "about": "Plane-wave PAW DFT on slabs in the DFT code, with no zero-point terms. A learned potential proposed the structures, r²SCAN+rVV10 converged them, and any other method is a single point on those. This sort of step missed our check against measurements. Against 6 measured barriers to the desorption of H₂ from Si, Ge and diamond, and of HCl and HBr from Ge, with zero-point terms added and the lowest of our mechanisms for each, r²SCAN+rVV10 was off by 0.33 eV on average (15% of their mean size), and too high in 4. On the same structures the error was 0.34 eV (15%) in HSE06-D3(BJ), 0.43 eV (19%) in rev-vdW-DF2, 0.49 eV (21%) in RPBE. Of 8 differences over 0.3 eV between those cases, r²SCAN+rVV10 had the right sign in 8, and was off by 0.63 eV (39%) on average. Most of the references rest on desorption peaks with an assumed prefactor, and are uncertain by about 15%. The largest misses, on diamond, are each for one mechanism. RPBE has no dispersion term, so can put a state that dispersion binds, as it does a large adsorbed molecule, far too high. The methods' agreement is therefore also counted without it. A value “on a cluster” is a hybrid's on the slab, corrected to the named method on a cluster that is cut from it, and so isn't independent of that hybrid's."}, {"for": ["with one atom from each of two neighbouring top atoms that aren't dimerised (SiH–Cl and SiH–H)"], "about": "Plane-wave PAW DFT on slabs in the DFT code, with no zero-point terms. A learned potential proposed the structures, r²SCAN+rVV10 converged them, and any other method is a single point on those. This sort of step missed our check against measurements. Against 6 measured barriers to the desorption of H₂ from Si, Ge and diamond, and of HCl and HBr from Ge, with zero-point terms added and the lowest of our mechanisms for each, r²SCAN+rVV10 was off by 0.33 eV on average (15% of their mean size), and too high in 4. On the same structures the error was 0.34 eV (15%) in HSE06-D3(BJ), 0.43 eV (19%) in rev-vdW-DF2, 0.49 eV (21%) in RPBE. Of 8 differences over 0.3 eV between those cases, r²SCAN+rVV10 had the right sign in 8, and was off by 0.63 eV (39%) on average. Most of the references rest on desorption peaks with an assumed prefactor, and are uncertain by about 15%. The largest misses, on diamond, are each for one mechanism. RPBE has no dispersion term, so can put a state that dispersion binds, as it does a large adsorbed molecule, far too high. The methods' agreement is therefore also counted without it."}], "members": [{"member": "at neighbouring atoms of two dimers in one row (Si–Cl and Si–H)", "note": "Its own record lists a doubt.", "r²SCAN+rVV10": 3.14, "HSE06-D3(BJ)": 3.14, "rev-vdW-DF2": 3.04, "RPBE": 2.72}, {"member": "at the two atoms of one dimer (Si–Cl and Si–H)", "r²SCAN+rVV10": 3.01, "HSE06-D3(BJ)": 2.95, "rev-vdW-DF2": 2.7, "RPBE": 2.43, "ωB97M-V on a cluster": 3.1}, {"member": "with both atoms from the first of two neighbouring top atoms that aren't dimerised (SiH–Cl and SiH–H)", "r²SCAN+rVV10": 2.54, "CCSD(T) on a cluster": 2.54, "HSE06-D3(BJ)": 2.52, "rev-vdW-DF2": 2.24, "RPBE": 1.9, "ωB97M-V on a cluster": 2.56}, {"member": "with one atom from each of two neighbouring top atoms that aren't dimerised (SiH–Cl and SiH–H)", "r²SCAN+rVV10": 1.03, "HSE06-D3(BJ)": 1.02, "rev-vdW-DF2": 0.95, "RPBE": 0.53, "ωB97M-V": 1.13}], "agreement": {"margin": 0.03, "all methods but RPBE and ωB97M-V on a cluster and CCSD(T) on a cluster": {"on_each_member's_sign": {"agree": 4, "disagree": 0}, "on_each_pair's_order": {"agree": 6, "disagree": 0}}, "all methods": {"on_each_member's_sign": {"agree": 4, "disagree": 0}, "on_each_pair's_order": {"agree": 6, "disagree": 0}}, "HSE06-D3(BJ) against r²SCAN+rVV10": {"on_each_member's_sign": {"agree": 4, "disagree": 0}, "on_each_pair's_order": {"agree": 6, "disagree": 0}, "mean_difference": -0.0225, "mean_absolute_difference_as_percent_of_the_mean_size": 0.9, "mean_absolute_difference_in_changes_between_members_as_percent_of_their_mean_size": 2.8}, "rev-vdW-DF2 against r²SCAN+rVV10": {"on_each_member's_sign": {"agree": 4, "disagree": 0}, "on_each_pair's_order": {"agree": 6, "disagree": 0}, "mean_difference": -0.197, "mean_absolute_difference_as_percent_of_the_mean_size": 8.1, "mean_absolute_difference_in_changes_between_members_as_percent_of_their_mean_size": 13.1}, "RPBE against r²SCAN+rVV10": {"on_each_member's_sign": {"agree": 4, "disagree": 0}, "on_each_pair's_order": {"agree": 6, "disagree": 0}, "mean_difference": -0.535, "mean_absolute_difference_as_percent_of_the_mean_size": 22.0, "mean_absolute_difference_in_changes_between_members_as_percent_of_their_mean_size": 10.9}, "ωB97M-V on a cluster against r²SCAN+rVV10": {"on_each_member's_sign": {"agree": 2, "disagree": 0}, "on_each_pair's_order": {"agree": 1, "disagree": 0}, "mean_difference": 0.055, "mean_absolute_difference_as_percent_of_the_mean_size": 2.0, "mean_absolute_difference_in_changes_between_members_as_percent_of_their_mean_size": 14.9}}}]}